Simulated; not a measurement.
{"formula": "ScAg8Zn4", "space_group": "I4/mmm", "property": "Bader charges", "method": {"name": "r²SCAN, with Bader's analysis of the density", "program": "our DFT code", "known_error": "In our tests on over 100 crystals, our DFT code's and VASP's mean charges of an element differed by 0.01 e in the median, and by about 0.3 e at most, in perchlorates, where our DFT code's match a calculation with all the electrons."}, "notes": ["Sites are numbered by element in the order of the structure's list, and are given only where an element's atoms differ by 0.05 e or more.", "A Bader charge is not an oxidation state: in a salt it's usually smaller, and in an alloy it also counts how the atoms share the space.", "Our own script averages the atoms' charges, and gives any maximum of the density on a bond between two like atoms of a non-metal or metalloid to those atoms.", "Electrons between the atoms, as in an electride, count as an atom's unless the density has a maximum there."], "structure": {"cell": {"a": 9.241, "c": 5.129}, "sites": [["Sc", "2a", 0, 0, 0], ["Ag", "8i", 0.3464, 0, 0], ["Ag", "8j", 0.2874, 0.5, 0], ["Zn", "8f", 0.25, 0.25, 0.25]], "relaxed_in": "r²SCAN", "starting_structure": "a calculated one from the Alexandria database"}, "values": {"mean_charges_e": {"Sc": 1.62, "Ag": -0.29, "Zn": 0.17}, "charges_of_unlike_sites_e": {"Ag1": -0.22, "Ag2": -0.35}, "mean_basin_volumes_Å3": {"Sc": 13.4, "Ag": 18.9, "Zn": 13.5}}, "ground_state": {"method": "r²SCAN", "program": "our DFT code", "energy_above_hull_meV_per_atom": 34, "magnetic_order": "none"}, "run_times": {"this_property": ["Our DFT code, r²SCAN single point with Bader charges (13 atoms, 384 k-points): 36 s on 4 vCPUs (AMD EPYC)."]}}